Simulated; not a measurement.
{"material": "amorphous Ge₀.₉Zr₀.₁O₂ on monolayer WSe₂", "family": "amorphous insulators on monolayer channels", "design": {"channel": "WSe2", "host": "Ge", "guest": "Zr", "share": 0.1, "nitrogen": 0}, "what": "one cell of amorphous Ge₀.₉Zr₀.₁O₂", "formula": "Zr4Ge34O76", "method": "Quenched from the melt with the learned potential PET-MAD, which also gave the vibrations, and relaxed with its cell in r²SCAN (our DFT code). The gap with vibrations is from one snapshot, so its difference from the gap at rest is noisy. A gap is at Γ. It passes over one filled level for every 20 anions, and up to as many empty ones that are spread over fewer than ten atoms. The optical permittivity is from r²SCAN in VASP.", "check_against_measurements": {"summary": "This method failed its check, against 20 barriers for holes by photoemission on MoS₂ and WS₂ of one or more layers. A change of insulator was 1.31 eV off (root mean square), where 0.5 was allowed and predicting no change gives 1.28. The values were 1.0 eV off, and the worst, one each of TiO₂ and ZnO, 2.5 eV. Three changes of channel on silica were 0.95 eV off, against 0.57. Six conduction edges by internal photoemission were from 0.4 eV too low to 1.4 eV too high. These figures are from before hydrogen was tethered to the anions in the melt. The channel's gap, which the barrier for electrons subtracts, is unchecked, as are the density, the permittivity and the bonds.", "properties": {}}, "caveats": ["By our own rule, a cell is partly crystallised if its cations' strongest Bragg peak is over half a perfect crystal's. Glassy ones have 0.15 to 0.4 of it, and some lie between.", "The hybrid's gaps of these glasses can miss those of real films by about 2 eV either way. Silica's is 9.9 eV against a measured 8.9 (Afanas'ev and Stesmans, 2000)."], "quench_ps": 15.0, "partly_crystallised": false, "density_g_cm3": 3.43, "optical_permittivity_zz": 2.536, "gap_ev": {"r2scan": 4.063, "hse06": 5.252, "dielectric_dependent_pbe0": 7.543, "dielectric_dependent_pbe0_with_vibrations": 6.943}, "cations": {"Ge": {"anions_around": 4.0, "median_bond_angstrom": 1.747}, "Zr": {"anions_around": 4.5, "median_bond_angstrom": 1.966}}, "largest_force_left_ev_angstrom": 0.026, "structure_from_learned_potential": {"lattice_angstrom": [[12.472, 0.0, 0.0], [0.0, 12.472, 0.0], [0.0, 0.0, 12.472]], "sites_fractional": [["O", 0.4365, 0.217, 0.4458], ["Ge", 0.9544, 0.2908, 0.0622], ["O", 0.5814, 0.3829, 0.1938], ["O", 0.2919, 0.2955, 0.6175], ["Ge", 0.6899, 0.4474, 0.7417], ["O", 0.4153, 0.8103, 0.5216], ["O", 0.6809, 0.4584, 0.6018], ["O", 0.3185, 0.1202, 0.0183], ["Ge", 0.2831, 0.5663, 0.3772], ["O", 0.1858, 0.9332, 0.9992], ["O", 0.9523, 0.3666, 0.1793], ["Ge", 0.6074, 0.2459, 0.1795], ["O", 0.2617, 0.886, 0.6583], ["Zr", 0.5953, 0.7809, 0.8327], ["O", 0.09, 0.7848, 0.1849], ["O", 0.3073, 0.0245, 0.823], ["Ge", 0.5643, 0.222, 0.7664], ["Ge", 0.1093, 0.2573, 0.8788], ["O", 0.1149, 0.1184, 0.894], ["Zr", 0.9711, 0.6699, 0.6156], ["O", 0.1273, 0.6881, 0.6091], ["O", 0.1658, 0.0185, 0.2722], ["O", 0.5704, 0.7879, 0.3621], ["O", 0.6973, 0.5719, 0.3861], ["O", 0.3384, 0.6678, 0.683], ["Ge", 0.0607, 0.7184, 0.3068], ["O", 0.3257, 0.7368, 0.0644], ["O", 0.5175, 0.2528, 0.64], ["Ge", 0.637, 0.9001, 0.4142], ["O", 0.5243, 0.023, 0.9581], ["O", 0.3178, 0.4443, 0.3172], ["Ge", 0.6773, 0.5743, 0.5244], ["O", 0.685, 0.9028, 0.8721], ["O", 0.8256, 0.4639, 0.7741], ["O", 0.1502, 0.0917, 0.6594], ["O", 0.5963, 0.1725, 0.2967], ["O", 0.6757, 0.8727, 0.5467], ["Ge", 0.4823, 0.4892, 0.8626], ["Zr", 0.0954, 0.1618, 0.5267], ["O", 0.4722, 0.8283, 0.7489], ["O", 0.3805, 0.0805, 0.283], ["Ge", 0.2686, 0.3726, 0.2072], ["Ge", 0.4352, 0.6619, 0.0251], ["O", 0.0943, 0.7046, 0.949], ["Ge", 0.7952, 0.115, 0.0765], ["Ge", 0.7654, 0.7888, 0.6126], ["O", 0.3674, 0.3663, 0.1098], ["O", 0.3938, 0.5855, 0.9112], ["O", 0.9525, 0.6656, 0.7706], ["O", 0.2679, 0.5311, 0.511], ["O", 0.6264, 0.0967, 0.7648], ["Ge", 0.8291, 0.5652, 0.3376], ["O", 0.9865, 0.5192, 0.5595], ["O", 0.0834, 0.3029, 0.0087], ["Ge", 0.4881, 0.4374, 0.1044], ["Ge", 0.2493, 0.1271, 0.3042], ["O", 0.2344, 0.3029, 0.8376], ["O", 0.7973, 0.5678, 0.1997], ["O", 0.9506, 0.9748, 0.2459], ["Ge", 0.3991, 0.2104, 0.5796], ["Ge", 0.4833, 0.7152, 0.4449], ["O", 0.3742, 0.0776, 0.6159], ["Ge", 0.2303, 0.5977, 0.6281], ["Ge", 0.0532, 0.9649, 0.3406], ["O", 0.4697, 0.5737, 0.1298], ["O", 0.5337, 0.4183, 0.9723], ["O", 0.1685, 0.4522, 0.1499], ["O", 0.8527, 0.7805, 0.1781], ["O", 0.2196, 0.2431, 0.23], ["O", 0.0023, 0.2998, 0.7956], ["O", 0.5158, 0.2021, 0.0856], ["O", 0.0134, 0.2976, 0.5117], ["Ge", 0.4895, 0.1156, 0.365], ["Ge", 0.8812, 0.6531, 0.1282], ["O", 0.5474, 0.7272, 0.9762], ["O", 0.7524, 0.9196, 0.3388], ["O", 0.0786, 0.4444, 0.3515], ["O", 0.6594, 0.3216, 0.7926], ["O", 0.7425, 0.1165, 0.9475], ["Ge", 0.9855, 0.6335, 0.9005], ["O", 0.4616, 0.22, 0.8631], ["Ge", 0.9873, 0.4236, 0.4597], ["Ge", 0.2673, 0.0223, 0.6889], ["O", 0.5997, 0.5425, 0.8002], ["Ge", 0.83, 0.9107, 0.2232], ["O", 0.0227, 0.0495, 0.4476], ["Ge", 0.6471, 0.0332, 0.8885], ["O", 0.5483, 0.007, 0.4297], ["O", 0.0659, 0.8336, 0.3911], ["O", 0.0073, 0.596, 0.1757], ["O", 0.1749, 0.6389, 0.3264], ["Ge", 0.9198, 0.3997, 0.855], ["O", 0.7404, 0.2243, 0.1457], ["O", 0.4177, 0.4174, 0.7619], ["Ge", 0.4513, 0.1412, 0.9795], ["O", 0.9377, 0.6602, 0.3673], ["O", 0.7674, 0.9858, 0.1228], ["O", 0.8609, 0.3428, 0.9693], ["O", 0.3982, 0.6453, 0.3608], ["Zr", 0.1767, 0.7874, 0.0535], ["O", 0.7898, 0.6553, 0.5567], ["O", 0.9297, 0.1536, 0.0786], ["Ge", 0.2859, 0.3789, 0.7325], ["O", 0.0111, 0.4959, 0.9018], ["O", 0.2221, 0.1626, 0.4372], ["Ge", 0.047, 0.4631, 0.2155], ["O", 0.8753, 0.6545, 0.9898], ["O", 0.705, 0.7401, 0.7275], ["O", 0.2025, 0.4897, 0.7145], ["Ge", 0.2285, 0.0483, 0.9362], ["O", 0.5522, 0.6349, 0.5395], ["O", 0.8998, 0.8185, 0.6079], ["Ge", 0.3729, 0.8009, 0.655], ["O", 0.8658, 0.4392, 0.3879]]}, "structure_after_r2scan": {"lattice_angstrom": [[12.282, 0.111, -0.059], [0.111, 12.532, 0.316], [-0.059, 0.316, 12.75]], "sites_fractional": [["O", 0.4503, 0.2159, 0.458], ["Ge", 0.952, 0.2867, 0.0645], ["O", 0.5789, 0.3809, 0.1844], ["O", 0.2978, 0.2881, 0.6266], ["Ge", 0.685, 0.458, 0.7428], ["O", 0.3922, 0.8043, 0.5107], ["O", 0.675, 0.4635, 0.6053], ["O", 0.3177, 0.1036, 0.0116], ["Ge", 0.2909, 0.5646, 0.3745], ["O", 0.1725, 0.932, 0.9926], ["O", 0.9432, 0.3685, 0.1707], ["Ge", 0.5935, 0.2431, 0.1722], ["O", 0.2582, 0.8824, 0.6594], ["Zr", 0.5977, 0.7748, 0.8201], ["O", 0.0942, 0.7806, 0.1885], ["O", 0.3052, 0.0151, 0.8205], ["Ge", 0.5673, 0.2291, 0.7798], ["Ge", 0.1095, 0.2608, 0.8821], ["O", 0.1137, 0.1219, 0.8846], ["Zr", 0.978, 0.6556, 0.6172], ["O", 0.1328, 0.6785, 0.5915], ["O", 0.171, 0.0269, 0.2787], ["O", 0.5603, 0.8035, 0.3631], ["O", 0.6951, 0.5899, 0.3893], ["O", 0.3392, 0.661, 0.6814], ["Ge", 0.0662, 0.7237, 0.3131], ["O", 0.3212, 0.7392, 0.0536], ["O", 0.522, 0.248, 0.6519], ["Ge", 0.6462, 0.8956, 0.4182], ["O", 0.548, 0.0353, 0.9831], ["O", 0.3209, 0.4471, 0.3122], ["Ge", 0.6754, 0.5801, 0.5242], ["O", 0.672, 0.9009, 0.8608], ["O", 0.822, 0.4734, 0.7775], ["O", 0.1492, 0.0883, 0.6553], ["O", 0.6001, 0.1826, 0.2969], ["O", 0.6775, 0.862, 0.5501], ["Ge", 0.4764, 0.4949, 0.8596], ["Zr", 0.0893, 0.1586, 0.5235], ["O", 0.4772, 0.8211, 0.7273], ["O", 0.3871, 0.0797, 0.3051], ["Ge", 0.2682, 0.3801, 0.2056], ["Ge", 0.4312, 0.6651, 0.0135], ["O", 0.0862, 0.7024, 0.9557], ["Ge", 0.7933, 0.1079, 0.0844], ["Ge", 0.7753, 0.7816, 0.6151], ["O", 0.3593, 0.3858, 0.103], ["O", 0.3856, 0.5888, 0.907], ["O", 0.9673, 0.6529, 0.7708], ["O", 0.2913, 0.5283, 0.5082], ["O", 0.6437, 0.1112, 0.7855], ["Ge", 0.8245, 0.5815, 0.3327], ["O", 0.9886, 0.5144, 0.5473], ["O", 0.0834, 0.2913, 0.0122], ["Ge", 0.4865, 0.4444, 0.0971], ["Ge", 0.2544, 0.1323, 0.3131], ["O", 0.2372, 0.306, 0.844], ["O", 0.7812, 0.5949, 0.2006], ["O", 0.9559, 0.9674, 0.2506], ["Ge", 0.407, 0.2047, 0.5876], ["Ge", 0.4758, 0.7213, 0.4392], ["O", 0.3786, 0.0711, 0.6189], ["Ge", 0.2396, 0.5897, 0.6177], ["Ge", 0.0602, 0.9663, 0.3439], ["O", 0.4748, 0.5798, 0.1195], ["O", 0.5319, 0.4232, 0.9691], ["O", 0.1604, 0.454, 0.1477], ["O", 0.8583, 0.7989, 0.1506], ["O", 0.2316, 0.2474, 0.2322], ["O", 0.0049, 0.3152, 0.7985], ["O", 0.4793, 0.2014, 0.1052], ["O", 0.0019, 0.294, 0.5048], ["Ge", 0.5014, 0.1208, 0.3743], ["Ge", 0.8745, 0.6642, 0.1217], ["O", 0.5422, 0.7301, 0.9615], ["O", 0.7693, 0.8789, 0.3524], ["O", 0.0729, 0.435, 0.3426], ["O", 0.6546, 0.3343, 0.8004], ["O", 0.782, 0.0678, 0.9564], ["Ge", 0.9797, 0.632, 0.9051], ["O", 0.463, 0.2207, 0.873], ["Ge", 0.9828, 0.4227, 0.4508], ["Ge", 0.2677, 0.0166, 0.6881], ["O", 0.5929, 0.5536, 0.7962], ["Ge", 0.8333, 0.9047, 0.2323], ["O", 0.0233, 0.0462, 0.4462], ["Ge", 0.6605, 0.0289, 0.8989], ["O", 0.5772, 0.0158, 0.434], ["O", 0.0826, 0.8338, 0.3926], ["O", 0.9959, 0.5945, 0.1679], ["O", 0.1688, 0.628, 0.3365], ["Ge", 0.9148, 0.4032, 0.8609], ["O", 0.7108, 0.2197, 0.103], ["O", 0.4196, 0.4192, 0.7627], ["Ge", 0.452, 0.1399, 0.9891], ["O", 0.9347, 0.6735, 0.3563], ["O", 0.7509, 0.0011, 0.166], ["O", 0.8569, 0.3286, 0.9652], ["O", 0.4008, 0.6499, 0.3514], ["Zr", 0.1686, 0.7865, 0.0523], ["O", 0.7919, 0.6497, 0.563], ["O", 0.9243, 0.1547, 0.1048], ["Ge", 0.2893, 0.3727, 0.7332], ["O", 0.9983, 0.4936, 0.9232], ["O", 0.2202, 0.1683, 0.4398], ["Ge", 0.0364, 0.4626, 0.21], ["O", 0.8648, 0.6617, 0.9852], ["O", 0.7245, 0.7364, 0.7344], ["O", 0.2025, 0.4815, 0.7017], ["Ge", 0.2255, 0.0433, 0.9286], ["O", 0.5491, 0.6436, 0.5371], ["O", 0.9119, 0.8062, 0.602], ["Ge", 0.3683, 0.7943, 0.646], ["O", 0.8613, 0.4516, 0.3779]]}, "run_times": ["r²SCAN and HSE06 on the channel in our DFT code, 2 runs (3 to 12 atoms): 24 to 45 s each on 16 vCPUs (AMD EPYC, Intel Xeon).", "melt, quench and vibrations of the glass with PET-MAD, 6 runs (114 atoms): 2,086 to 2,244 s each on 4 vCPUs (AMD EPYC).", "r²SCAN relaxation of the glass in our DFT code, 6 runs (114 atoms): 181 to 609 s each on 16 vCPUs (AMD EPYC, Intel Xeon).", "levels of the glass in our DFT code, once with HSE06 and twice with dielectric-dependent PBE0, 6 runs (114 atoms): 412 to 1,887 s each on 16 vCPUs (AMD EPYC, Intel Xeon).", "melt and quench of the film with PET-MAD, 16 runs (144 atoms): 1,118 to 3,330 s each on 4 vCPUs (AMD EPYC, Intel Xeon).", "relaxation of the sheet on the film with PET-MAD and D3, 16 runs (180 atoms): 287 to 1,591 s each on 4 vCPUs (AMD EPYC, Intel Xeon).", "r²SCAN+rVV10 relaxation of the stack in our DFT code, 16 runs (180 atoms): 99 to 253 s each on 16 vCPUs (AMD EPYC, Intel Xeon)."]}